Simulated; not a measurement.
{"formula": "Ba2EuPaO6", "space_group": "P2_1/c", "property": "refractive index and optical absorption", "method": {"name": "r²SCAN by independent particles, moved to HSE06's gap, without excitons, local fields, phonons or spin–orbit coupling", "program": "dft", "known_error": "We have no test on magnets, and in our tests on 54 other crystals with direct gaps over 1.2 eV, it missed the refractive index measured below the gap by 3% on average."}, "notes": ["Spin–orbit coupling, which is left out, splits a partly filled f shell, and may change the gap and this spectrum markedly.", "The onsets share the error of HSE06's gap. We have no test on trivalent europium, whose empty 4f level may set the gap, and in our tests on three chalcogenides of divalent europium, whose gaps start from 4f levels, HSE06 was 1 to 1.5 eV narrower than the measured gap.", "The remaining notes are on the crystal's structure and ground state.", "Few compounds of Pa have been made, so a missing competing phase is likelier than usual.", "r²SCAN puts Eu's filled 4f levels too high, which narrows the gap of a compound of divalent Eu or closes it, and its volume can be 5% too small. It also binds trivalent Eu too weakly, by about 0.6 eV for each Eu atom beyond its usual error, in our test against measurement.", "Beside the open 4f shell of trivalent Ce, Eu or Yb, the gap in r²SCAN usually opens at the 4f levels, and was 4 to 8 times too narrow in our tests on five oxides.", "r²SCAN can choose the wrong magnetic order, or give one to a crystal that really has none."], "caution": "Some of these results are doubtful; see the notes after them.", "values": {"refractive_index_at_long_wavelengths": 1.92, "electronic_permittivity": 3.7, "refractive_index_at_589_nm": 1.96, "refractive_index_at_589_nm_by_polarisation": {"perpendicular to the ab plane": 1.95, "along b": 1.96, "along a": 1.97}, "birefringence_at_long_wavelengths": 0.017, "birefringence_at_589_nm": 0.018, "abbe_number": 30, "onset_of_direct_absorption_at_1_per_μm_eV": 3.49, "onset_above_band_gap_eV": 0.04, "onset_of_direct_absorption_at_10_per_μm_eV": 3.57, "direct_absorption_at_589_nm_per_μm": 0, "efficiency_of_an_ideal_solar_cell_0.5_μm_thick_by_direct_absorption_percent": 1.1}, "structure": {"cell": {"a": 6.251, "b": 6.23, "c": 10.768, "beta": 125.3}, "sites": [["Ba", "4e", 0.257, 0.0228, 0.75], ["Eu", "2a", 0, 0, 0], ["Pa", "2d", 0.5, 0, 0.5], ["O", "4e", 0.1789, 0.0219, 0.2584], ["O", "4e", 0.2715, 0.7154, 0.0401], ["O", "4e", 0.3322, 0.2291, 0.0461]], "relaxed_in": "r²SCAN", "starting_structure": "a guess, made by putting other elements into another crystal's structure, and relaxing or resizing it with learned potentials"}, "ground_state": {"method": "r²SCAN", "program": "dft", "energy_above_hull_meV_per_atom": 0, "magnetic_order": "ferromagnetic", "kind_of_order_is_decided_in_this_method": false}, "notes_on_the_results": {"notes": ["Every transition is moved up by 2.81 eV, which makes the least direct gap 3.45 eV, as in HSE06. That is also its band gap.", "The transition across r²SCAN's least direct gap, at Γ, is forbidden or nearly so: its Kane energy 2|p|²/m is under 0.01 eV. No transition at that point up to 3.0 eV higher has a mean Kane energy of 1 eV.", "The polarisations' onsets lie close together: their spread, from where one reaches 1 per μm to where all do, is 0.01 eV.", "Up to 10 eV, the mean ε₂, smoothed by 0.1 eV, has peaks of 1.3 at 3.6 eV, 1.1 at 4.6 eV and 0.46 at 6.9 eV.", "The shift exceeds the gap that it corrects, so the strength of the absorption near the edge is uncertain. Where that absorption is strong, the index is uncertain too, even at long wavelengths. In a magnet one shift for all transitions is crude, and those within an ion's own shell, which colour many such crystals, are missing. With Pa, spin–orbit coupling could lower the edge by anything from almost nothing to about 1.2 eV, and no value from this spectrum is corrected for that. If p, d or f levels of Pa form a band edge, spin–orbit coupling mixes them, which can brighten a weak or forbidden transition, though not one that parity forbids. r²SCAN misplaces the f levels of Eu and Pa, so the transitions from or to them are unreliable.", "The remaining notes are on the crystal's structure and ground state.", "Learned potentials relaxed some other structures of this formula and put them higher, and DFT didn't calculate them, so one may still be lower.", "Its Eu has a moment of about 6 μB, which marks it as trivalent, or nearly so. The real trivalent ion has no moment in its ground state, since its orbital moment, which is left out here, cancels its spin. r²SCAN also puts its one empty majority-spin 4f level at or just above the Fermi level, which closes any real gap or makes it far too narrow.", "The magnetic order is undecided, since the lowest states are too close to rank with confidence.", "The gap depends on the order: in r²SCAN and on the same k-points, another state, with opposed spins and no net moment, has a gap that is 0.08 eV wider."]}, "run_times": {"this_property": ["HSE06 single point with band energies (20 atoms, 24 k-points, bands at 7 k-points, spin-polarised): 15 min on 16 vCPUs (Intel Xeon).", "r²SCAN single point with independent-particle optics, 2 runs (20 atoms, 120 k-points, spin-polarised): 2.0 min (1 k-point for the optics, 96 empty bands) and 29 min (137 empty bands, k·p interpolation between the k-points) on 16 vCPUs (Intel Xeon).", "Together these used 12 vCPU-hours."]}}